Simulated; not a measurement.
{"material": "rock-salt MgO with 1 Be for Mg in 16 formula units, stress-free", "wanted": "its energy against competing phases", "series": ["rock-salt MgO with n times 1 Be for Mg, in the lowest arrangement found, stress-free: the share changes", "rock-salt MgO with n times 1 Be for Mg, with its cations in a quasi-random order, stress-free: the share changes", "rock-salt MgO with 1 M for Mg in 16 formula units, stress-free: M changes", "rock-salt MO with 1 Be for M in 16 formula units, stress-free: M changes"], "method": "Plane-wave PAW DFT in VASP 6.6.1 (a patched build, r10), at 0 K and without spin, in a neutral periodic cell, Mg₁₅BeO₁₆. It has a cutoff of 600 eV, mostly the GW potentials, a correction for Pulay stress, and 16 k-points, moved a quarter of a step off Γ. The learned potential PET-MAD searched for distortions from 34 shaken starts, and PBEsol relaxed its lowest minimum. Each functional relaxed the atoms and the lattice itself, and went on downhill wherever a vibration at Γ was unstable, alone or with a strain, whose stiffness was taken from the learned potential. So only distortions with this cell's period were tried. Each other phase has its own search and relaxations, in a cell and on a k-mesh of its own. The wurtzite cell had no test of its vibrations in DFT. HSE06's energies are for the r²SCAN+rVV10 structures, as PBEsol's on a fine k-mesh plus the hybrid's change from it on a coarse one.", "definitions": "A formula unit is that of the undoped host, MgO, with its share of any added or missing atoms. Energies have no zero-point or thermal part, and no surfaces. A cell's framework is the bonds of the cations on Mg's sites, up to 1.3 times each one's mean length. The cell counts as its phase while it keeps most of the ideal framework's bonds, gains few others, and keeps roughly its shape, so it may be tilted, distorted, or rebuilt around a dopant. Coordinations are Hoppe's effective ones. Wurtzite includes its flattened form, in which each atom has five bonds. Other compounds of these elements, which weren't tried, may lie lower.", "known_errors": ["Against measurements, where the first method is judged by marks that were set beforehand.", "Whether (Be,Mg)O films grow as rock salt or as wurtzite, in r²SCAN+rVV10, PBEsol, the LDA and HSE06: it's right in 2, 2, 2 and 2 of 2 (mark 100%). That passes.", "No energy of splitting has a check against measurements.", "In four cases, finer k-meshes moved these energies by up to 1.5 meV per formula unit (6% of that difference), and HSE06's by up to 4 meV (1% of that one).", "A doped cell is one arrangement, and not an average over them. So the arrangement, and the cell's shape, can decide the sign of a change, and of a trend with the share.", "The learned potential slightly favours polar forms. Of the first 135 cells that were searched again from another seed, two ended lower, by 1 and 4 meV per formula unit. "], "a_formula_unit_could_split_into": {"rock-salt MgO": 0.937, "wurtzite BeO": 0.063}, "the wurtzite phase's energy over the rock-salt one's, in meV per formula unit": {"r²SCAN+rVV10": 121.4, "PBEsol": 101.9, "LDA": 128.9, "HSE06": 74.0, "methods_agree_on_the_sign": "yes"}, "its energy over the compounds into which it could split, in meV per formula unit": {"r²SCAN+rVV10": 106.1, "PBEsol": 100.9, "LDA": 104.1, "HSE06": 106.4, "methods_agree_on_the_sign": "yes"}, "changes": {"from": "rock-salt MgO, stress-free", "the wurtzite phase's energy over the rock-salt one's, in meV per formula unit": {"r²SCAN+rVV10": -33.9, "PBEsol": -30.9, "LDA": -33.4, "HSE06": -28.7, "methods_agree_on_the_sign": "yes"}}, "each_phase_in_r²SCAN+rVV10": {"rock-salt": {"space_group": "R3m", "a_b_c_A": [4.175, 4.175, 4.175], "volume_per_formula_unit_A3": 18.19, "mean_bond_A_and_coordination": {"Mg": [2.087, 5.9], "Be": [1.671, 3.0]}, "framework's_bonds": {"ideal": 96, "lost": 3, "new": 0}, "largest_shift_from_an_ideal_site_A": 0.58, "HSE06_gap_eV": 6.52}, "wurtzite": {"space_group": "Pm", "a_b_c_A": [3.432, 3.424, 4.187], "volume_per_formula_unit_A3": 21.29, "mean_bond_A_and_coordination": {"Mg": [2.024, 4.9], "Be": [1.763, 4.0]}, "framework's_bonds": {"ideal": 64, "lost": 0, "new": 15}, "largest_shift_from_an_ideal_site_A": 0.5, "HSE06_gap_eV": 5.01}, "rock-salt MgO": {"space_group": "Fm-3m", "a_b_c_A": [4.187, 4.187, 4.187], "volume_per_formula_unit_A3": 18.35, "mean_bond_A_and_coordination": {"Mg": [2.093, 6.0]}, "framework's_bonds": {"ideal": 48, "lost": 0, "new": 0}, "largest_shift_from_an_ideal_site_A": 0.0, "HSE06_gap_eV": 6.66}, "wurtzite BeO": {"space_group": "P6_3mc", "a_b_c_A": [2.691, 2.691, 4.37], "volume_per_formula_unit_A3": 13.7, "mean_bond_A_and_coordination": {"Be": [1.645, 4.0]}, "framework's_bonds": {"ideal": 16, "lost": 0, "new": 0}, "largest_shift_from_an_ideal_site_A": 0.03, "HSE06_gap_eV": 9.6}}, "run_times": ["a search with the learned potential PET-MAD, 4 runs (8 to 32 atoms): 26 to 72 s each on 16 vCPUs (AMD EPYC, Intel Xeon).", "PBEsol relaxation in VASP, 4 runs (32 atoms): 27 to 150 s each on 32 vCPUs (AMD EPYC, Intel Xeon).", "PBEsol forces on displaced atoms in VASP, 3 runs (32 atoms): 311 to 604 s each on 32 vCPUs (AMD EPYC).", "r²SCAN+rVV10 relaxation in VASP, 2 runs (32 atoms): 242 to 354 s each on 32 vCPUs (AMD EPYC, Intel Xeon).", "PBEsol permittivity and Born charges by perturbation theory in VASP, 2 runs (32 atoms): 308 to 313 s each on 32 vCPUs (AMD EPYC).", "r²SCAN+rVV10 forces on displaced atoms in VASP, 4 runs (32 atoms): 332 to 506 s each on 32 vCPUs (AMD EPYC).", "r²SCAN+rVV10 relaxation under constant forces in VASP, 2 runs (32 atoms): 425 to 578 s each on 32 vCPUs (AMD EPYC).", "r²SCAN+rVV10 levels on a fine mesh in VASP (32 atoms): 130 s on 32 vCPUs (AMD EPYC).", "PBEsol relaxation under constant forces in VASP, 2 runs (32 atoms): 83 to 100 s each on 32 vCPUs (AMD EPYC).", "PBEsol levels on a fine mesh in VASP, 3 runs (32 atoms): 97 to 110 s each on 32 vCPUs (AMD EPYC, Intel Xeon).", "LDA relaxation in VASP, 2 runs (32 atoms): 99 to 120 s each on 32 vCPUs (Intel Xeon).", "LDA forces on displaced atoms in VASP (32 atoms): 153 s on 32 vCPUs (Intel Xeon).", "LDA permittivity and Born charges by perturbation theory in VASP (32 atoms): 283 s on 32 vCPUs (AMD EPYC).", "LDA relaxation under constant forces in VASP, 2 runs (32 atoms): 93 to 99 s each on 32 vCPUs (AMD EPYC).", "LDA levels on a fine mesh in VASP (32 atoms): 112 s on 32 vCPUs (AMD EPYC).", "HSE06 single point in VASP, 4 runs (8 to 32 atoms): 30 to 1,023 s each on 32 vCPUs (AMD EPYC).", "dielectric-dependent hybrid single point in VASP (32 atoms): 516 s on 32 vCPUs (AMD EPYC).", "PBEsol relaxation in VASP, 4 runs (8 to 16 atoms): 9 to 29 s each on 16 vCPUs (AMD EPYC, Intel Xeon).", "PBEsol forces on displaced atoms in VASP (16 atoms): 86 s on 16 vCPUs (AMD EPYC).", "r²SCAN+rVV10 relaxation in VASP, 2 runs (8 to 16 atoms): 57 to 439 s each on 16 vCPUs (AMD EPYC, Intel Xeon).", "PBEsol permittivity and Born charges by perturbation theory in VASP (16 atoms): 111 s on 16 vCPUs (Intel Xeon).", "r²SCAN+rVV10 forces on displaced atoms in VASP (16 atoms): 383 s on 16 vCPUs (AMD EPYC).", "LDA relaxation in VASP, 2 runs (8 to 16 atoms): 5 to 36 s each on 16 vCPUs (Intel Xeon).", "LDA forces on displaced atoms in VASP (16 atoms): 42 s on 16 vCPUs (AMD EPYC).", "PBEsol levels on a fine mesh in VASP, 2 runs (8 to 16 atoms): 25 to 38 s each on 16 vCPUs (AMD EPYC, Intel Xeon)."]}